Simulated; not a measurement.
{"series": "Sharp joins with Lu-terminated LuSi(010)", "what_changes": "the other conductor, and with it the match of the lattices", "about": "These values are gathered from the members' own records, and the series may have further members that aren't given here. A pair of members is compared in the methods that have both. The methods disagree on it if two put it in opposite orders, each by more than any stated margin, and it's otherwise too close to tell if one is within that margin. Signs are counted likewise. A percentage is null where the mean size is within the margin. Agreement between methods doesn't show that they're right.", "quantities": [{"quantity": "the specific resistance at 300 K, in fΩ m²", "methods_and_checks": ["Landauer transmission at zero bias between perfect leads, by plane-wave DFT, with every method on one structure. The value is 1/G − (1/G₁ + 1/G₂)/2, where G₁ and G₂ are the ballistic conductances of the two leads alone. This method missed its lab check. On sharp joins of 27 pairs of elemental metals, the main method differed from the resistances measured in cold, mostly sputtered multilayers by a factor of 1.8 on average, with 16 too high, and several off by over threefold. A magnet counted by a quarter of the sum of its two spins' resistances. Without the 4 pairs that mix most in those samples the mean factor was 1.6. Where two pairs' measurements differ by over 75%, it ordered them rightly 83% of the time. Through a layer of h-BN it was many orders of magnitude under the one measurement, whose transferred sheet may not have been in clean contact. We found no usable measurement for a conducting liner, a residue or a compound's join."], "members": [{"member": "Cu(111)", "note": "6:2 cells of Cu:LuSi, with their closest rows 0° apart and strains of up to 3.0%. Other forms, in r²SCAN: 3.13 (0.01 J/m² higher).", "r²SCAN": 3.06, "PBEsol": 2.93, "LAK": 3.08}, {"member": "Mo(110)", "note": "9:4 cells of Mo:LuSi, with their closest rows 19° apart and strains of up to 1.5%. The given form has 2 atoms added to the upper LuSi's perfect face. That takes diffusion, so a real interface needn't reach it. So PBEsol finds the two about tied. The upper LuSi is Lu-terminated as cut and when bare, but here its first layer is 4 Si.", "r²SCAN": 4.96, "PBEsol": 4.43, "LAK": 5.24}], "agreement": {"margin": 0.02, "all methods": {"on_each_member's_sign": {"agree": 2, "disagree": 0}, "on_each_pair's_order": {"agree": 1, "disagree": 0}}, "PBEsol against r²SCAN": {"on_each_member's_sign": {"agree": 2, "disagree": 0}, "on_each_pair's_order": {"agree": 1, "disagree": 0}, "mean_difference": -0.33, "mean_absolute_difference_as_percent_of_the_mean_size": 8.2, "mean_absolute_difference_in_changes_between_members_as_percent_of_their_mean_size": 21.1}, "LAK against r²SCAN": {"on_each_member's_sign": {"agree": 2, "disagree": 0}, "on_each_pair's_order": {"agree": 1, "disagree": 0}, "mean_difference": 0.15, "mean_absolute_difference_as_percent_of_the_mean_size": 3.7, "mean_absolute_difference_in_changes_between_members_as_percent_of_their_mean_size": 13.7}}}, {"quantity": "the work of adhesion (the least, where several interfaces were parted), in J/m²", "methods_and_checks": ["Plane-wave DFT, at 0 K, with the other methods as single points. Works of adhesion missed our lab check, on 12 similar pairs, nearly all with Cu. Clean cells at 0 K differed from the measurements, most of which were made hot, by 99% of their size on average (10 too high)."], "members": [{"member": "Cu(111)", "note": "6:2 cells of Cu:LuSi, with their closest rows 0° apart and strains of up to 3.0%.", "r²SCAN": 2.26, "PBEsol": 2.44, "RPBE": 1.79}, {"member": "Mo(110)", "note": "9:4 cells of Mo:LuSi, with their closest rows 19° apart and strains of up to 1.5%. The given form has 2 atoms added to the upper LuSi's perfect face. That takes diffusion, so a real interface needn't reach it. So PBEsol finds the two about tied. The upper LuSi is Lu-terminated as cut and when bare, but here its first layer is 4 Si.", "r²SCAN": 2.65, "PBEsol": 2.77, "RPBE": 2.23}], "agreement": {"margin": 0.05, "all methods": {"on_each_member's_sign": {"agree": 2, "disagree": 0}, "on_each_pair's_order": {"agree": 1, "disagree": 0}}, "PBEsol against r²SCAN": {"on_each_member's_sign": {"agree": 2, "disagree": 0}, "on_each_pair's_order": {"agree": 1, "disagree": 0}, "mean_difference": 0.15, "mean_absolute_difference_as_percent_of_the_mean_size": 6.1, "mean_absolute_difference_in_changes_between_members_as_percent_of_their_mean_size": 15.4}, "RPBE against r²SCAN": {"on_each_member's_sign": {"agree": 2, "disagree": 0}, "on_each_pair's_order": {"agree": 1, "disagree": 0}, "mean_difference": -0.445, "mean_absolute_difference_as_percent_of_the_mean_size": 18.1, "mean_absolute_difference_in_changes_between_members_as_percent_of_their_mean_size": 12.8}}}]}